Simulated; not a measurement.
{"formula": "FePd5S", "space_group": "P4/mmm", "property": "orbital make-up of the electronic states", "method": {"name": "r²SCAN, with Löwdin's projections of the states", "program": "our DFT code", "known_error": "In our tests on 61 crystals, our DFT code and VASP agreed within 0.05 eV on a centre and 1 point on a share nine times in ten, but another choice of orbitals often changes a share by 10 to 60% of itself, and typically moves a centre by 0.1 eV, or by 0.3 for an early metal's d and 0.7 for a metal's p."}, "notes": ["Our DFT code projects the states on free atoms' orbitals, made orthogonal by Löwdin's method, and our own script averages over energy, so counts and shares are approximate.", "A shell's centre is the mean energy of the middle 80% of its filled states, over all its element's atoms, and its marks are the means around their 10% and 90% points. Its count includes its share of the bonds, so a formally empty shell has one too.", "Energies are from the Fermi level, and states are counted down to −12 eV, or −17 for S 3p. A shell may have gaps between its marks, so its centre is a mean and needn't be a level. Weight in a distant band can pull a mark far out, and the centre too.", "Densities of states are of both spins, and are converged to about 5%, except beside narrow peaks and in dips. Those at the Fermi level are averaged over about 0.1 eV, so beside a steep edge they take in its tail.", "The rest of the states lies in shells that aren't named, such as most elements' outer s, or in no orbital, as between the atoms. Most metals' empty p shells aren't projected on, so their neighbours' counts and shares take in part of that weight.", "The remaining notes are on the crystal's structure and ground state.", "r²SCAN can give a metal moments that are too large, or that the real one lacks, and can choose the wrong order."], "values": {"filled_shells": {"Fe 3d": {"electrons_per_atom": 6.3, "centre_eV": -4.26, "lower_mark_eV": -5.5, "upper_mark_eV": -1.4}, "Pd 4d": {"electrons_per_atom": 9.3, "centre_eV": -3.17, "lower_mark_eV": -5.4, "upper_mark_eV": -1.3}, "S 3p": {"electrons_per_atom": 4.4, "centre_eV": -6.04, "lower_mark_eV": -7.5, "upper_mark_eV": -1.3}}, "states_at_the_fermi_level_per_eV_per_atom": 0.47, "mean_states_per_eV_per_atom_in_ranges_from_the_fermi_level": {"−1.5 to 0 eV": 0.68, "−0.3 to 0 eV": 0.47, "0 to 0.3 eV": 0.57, "0 to 1.5 eV": 0.72}, "shares_at_the_fermi_level_percent": {"Pd 4d": 50, "Fe 3d": 23, "S 3p": 13, "the rest": 14}, "states_at_the_fermi_level_per_eV_per_atom_of_its_element": {"Fe 3d": 0.77, "Pd 4d": 0.33, "S 3p": 0.43}}, "structure": {"cell": {"a": 3.917, "c": 6.826}, "sites": [["Fe", "1a", 0, 0, 0], ["Pd", "1c", 0.5, 0.5, 0], ["Pd", "4i", 0, 0.5, 0.2805], ["S", "1d", 0.5, 0.5, 0.5]], "relaxed_in": "r²SCAN", "starting_structure": "a calculated one from the Alexandria database"}, "ground_state": {"method": "r²SCAN", "program": "our DFT code", "energy_above_hull_meV_per_atom": 38, "magnetic_order": "antiferromagnetic"}, "notes_on_the_results": {"notes": ["Within 1.5 eV of the Fermi level the density of states, per eV and atom and averaged over about 0.1 eV, is highest (1.40) at +0.60 eV. It stays above half of that from +0.38 to +0.88 eV. Within 1.5 eV of the Fermi level it is lowest (0.29) at −0.45 eV."]}, "run_times": {"this_property": ["Our DFT code, r²SCAN single point with density of states (14 atoms, 243 k-points, 1,445-point k-mesh for the density of states, spin-polarised): 31 s on 16 vCPUs (AMD EPYC)."]}}